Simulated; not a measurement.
{"formula": "TcSi", "space_group": "P2_13", "property": "electric field gradients and quadrupole couplings", "method": {"name": "r²SCAN", "program": "dft", "known_error": "In our tests on 74 crystals, 83 quadrupole couplings of various elements lay typically 10% from the measured ones, and within 25% four times in five, though small ones can be far off."}, "notes": ["The gradients are for atoms at rest. Vzz is the tensor's principal value of largest size. A coupling is the size of eQVzz/h, for the isotope's tabulated quadrupole moment Q (Stone, IAEA, INDC(NDS)-0833, 2021)."], "caution": "Some of these results are doubtful; see the notes after them.", "values": {"sites": {"Tc": {"Vzz_1e21_V_per_m2": -2.13, "asymmetry": 0.0, "Vzz_axis": "along ⟨111⟩ (towards a neighbouring Si)", "isotope": "99Tc", "quadrupole_coupling_size_MHz": 6.66, "highest_NQR_line_MHz": 1.11}, "Si": {"Vzz_1e21_V_per_m2": -3.4, "asymmetry": 0.0}}}, "structure": {"cell": {"a": 4.745}, "sites": [["Tc", "4a", 0.1153, 0.1153, 0.1153], ["Si", "4a", 0.4051, 0.4051, 0.4051]], "relaxed_in": "r²SCAN", "starting_structure": "a calculated one from the Materials Project"}, "ground_state": {"method": "r²SCAN", "program": "dft", "energy_above_hull_meV_per_atom": 0, "magnetic_order": "none"}, "notes_on_the_results": {"notes": ["Among the atoms of Tc, Vzz lies along 4 different directions.", "By Löwdin's projections, Tc's d orbitals hold 6.34 electrons, and dxy + dx²−y² − (dxz + dyz)/2 − dz² is −0.05, with z along the axis of Vzz. These counts move charge from anions to cations, so they compare only between sites with like neighbours, and to about 0.03 electron. A positive imbalance makes Vzz more positive, but uneven p orbitals, which aren't counted, often outweigh it.", "At Si, a coarser mesh of k-points may change the gradient by up to a quarter, or by 0.04 × 10²¹ V/m² where it is small."]}, "run_times": {"this_property": ["r²SCAN single point with electric field gradients (8 atoms, 3,456 k-points): 11 s on 16 vCPUs (AMD EPYC).", "r²SCAN single point with electric field gradients (8 atoms, 2,000 k-points): 20 s on 4 vCPUs (AMD EPYC).", "r²SCAN single point (8 atoms, 864 k-points): 15 s on 4 vCPUs (AMD EPYC).", "Together these used 5.3 vCPU-minutes."]}}